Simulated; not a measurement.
{"formula": "Ti3Pd6Sn", "space_group": "P-1", "property": "magnetic ground state among collinear orders", "method": {"name": "r²SCAN", "program": "dft", "known_error": "On metals with no moment on V to Ni or in an f shell in our tests, it told rightly whether a magnet has a net moment or is an antiferromagnet in 4 of 7, gave moments to 7 of 18 that have no magnetic order, and made weak magnets' moments several times too large. Its competing phases and elements may have used any of our builds. Put on one zero, their energies agreed within 0.13 meV per atom in nine of ten, but about one magnetic run in fifty ended in another state."}, "notes": ["The moments are spins alone, and a site's is that within a sphere whose radius is about 0.4 of its atom's shortest bond.", "A label such as Ti1 counts that element's sites, in the structure's order.", "The values with spin–orbit coupling rest on a further run, with no atom moved and the spins started along c. All the others leave it out.", "r²SCAN can give a metal moments that are too large, or that the real one lacks, and can choose the wrong order."], "caution": "Some of these results are doubtful; see the notes after them.", "values": {"magnetic_order": "antiferromagnetic", "kind_of_order_is_decided_in_this_method": false, "net_moment_μB_per_formula_unit": 0.0, "site_moments_μB": {"Ti1": [0.59, -0.59], "Ti2": [0.47, -0.47], "Ti3": [0.39, -0.39]}, "with_spin_orbit": {"sizes_of_spin_moments_μB": {"Ti": {"from": 0.4, "to": 0.59}}}, "without_it_on_the_same_k_points": {"sizes_of_spin_moments_μB": {"Ti": {"from": 0.4, "to": 0.59}}}, "list_of_orders": [{"order": "spins opposed in none of the Ti1–Ti3 pairs at 2.87 Å, none of the Ti1–Ti2 pairs at 3.01 Å, all of the Ti2–Ti2 pairs at 3.74 Å and all of the Ti1–Ti2 pairs at 3.76 Å", "energy_meV_per_magnetic_atom": -2.9}, {"order": "spins opposed in none of the Ti1–Ti3 pairs at 2.87 Å, none of the Ti1–Ti2 pairs at 3.01 Å, none of the Ti2–Ti2 pairs at 3.74 Å and all of the Ti1–Ti2 pairs at 3.76 Å", "energy_meV_per_magnetic_atom": -2.7}, {"order": "spins opposed in none of the Ti1–Ti3 pairs at 2.87 Å, none of the Ti1–Ti2 pairs at 3.01 Å, all of the Ti2–Ti2 pairs at 3.74 Å and none of the Ti1–Ti2 pairs at 3.76 Å", "energy_meV_per_magnetic_atom": -2.2}, {"order": "parallel spins", "energy_meV_per_magnetic_atom": 0}, {"order": "the ground state's order (spins opposed in all of the Ti1–Ti3 pairs at 2.87 Å, none of the Ti1–Ti2 pairs at 3.01 Å, all of the Ti2–Ti2 pairs at 3.74 Å and all of the Ti1–Ti2 pairs at 3.76 Å)", "energy_meV_per_magnetic_atom": 1.5}]}, "structure": {"cell": {"a": 4.805, "b": 7.45, "c": 9.798, "alpha": 108.66, "beta": 101.71, "gamma": 100.45}, "sites": [["Ti", "2i", 0.0547, 0.3616, 0.3073], ["Ti", "2i", 0.2803, 0.7675, 0.5069], ["Ti", "2i", 0.3651, 0.4761, 0.1087], ["Pd", "2i", 0.0508, 0.3576, 0.7958], ["Pd", "2i", 0.1394, 0.0581, 0.4015], ["Pd", "2i", 0.2244, 0.7448, 0.9923], ["Pd", "2i", 0.3457, 0.4532, 0.5973], ["Pd", "2i", 0.4343, 0.1608, 0.201], ["Pd", "2i", 0.4671, 0.1525, 0.6916], ["Sn", "2i", 0.1717, 0.0629, 0.8895]], "relaxed_in": "r²SCAN", "starting_structure": "a calculated one from the Alexandria database"}, "ground_state": {"method": "r²SCAN", "program": "dft", "energy_above_hull_meV_per_atom": 77}, "notes_on_the_results": {"notes": ["By their coarse meshes of k-points, the list's energies can be several meV off.", "The magnetic order is undecided, since the lowest states are too close to rank with confidence. One of them has a net moment of 0.8 μB per formula unit, and the values are for another. Spins are parallel out to 2.88 Å, and opposed in all of the Ti1–Ti3 pairs at 2.92 Å and in none of the Ti1–Ti2 pairs at 2.93 Å. The spins form (1 0 −1) layers 2.2 to 2.4 Å apart, two up and two down.", "This is the lowest state found from 42 collinear starts. The list's distances and energies, per Ti, are from rougher runs with fewer k-points, on the structure relaxed from parallel spins. With the two compared states relaxed and with the full k-points, this state lies 3.5 meV per Ti below parallel spins. The order that is lowest in the list ends 0.5 meV per Ti above this one. The list leaves out further states, from +0.3 up."]}}